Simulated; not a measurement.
{"formula": "BaInGa3", "space_group": "I4mm", "property": "relaxed structure and formation energy", "method": {"name": "r²SCAN", "program": "dft", "known_error": "On alloys and other crystals with few anions or none in our tests, it missed measured formation enthalpies by 0.05 eV per atom and volumes by 1.5% on average. Its competing phases and elements may have used any of our builds. Put on one zero, their energies agreed within 0.13 meV per atom in nine of ten, but about one magnetic run in fifty ended in another state."}, "notes": ["A learned potential took the relaxation's first steps, and DFT finished it. No distortion of lower symmetry was looked for, except any that an order of spins or orbitals brings, so the crystal may be unstable against one.", "The hull is built from a list of measured and predicted phases of these elements, in the same method. Most of those were relaxed by a learned potential and then loosely by DFT, which in a few left the potential's cell as it was.", "The states at the Fermi level are averaged over about 0.1 eV.", "A label such as Ga1 counts that element's sites, in the structure's order.", "The formation energy is relative to bcc Ba, tetragonal In and α-Ga.", "Our list of phases has no other structure of this formula, so none was compared."], "structure": {"cell": {"a": 4.708, "c": 11.041}, "sites": [["Ba", "2a", 0, 0, 0], ["In", "2a", 0, 0, 0.3766], ["Ga", "2a", 0, 0, 0.6252], ["Ga", "4b", 0, 0.5, 0.2404]], "relaxed_in": "r²SCAN", "before_relaxation": {"source": "a calculated one from the Alexandria database", "space_group": "I4mm", "cell": {"a": 4.791, "c": 11.091}, "sites": [["Ba", "2a", 0, 0, 0], ["In", "2a", 0, 0, 0.3774], ["Ga", "2a", 0, 0, 0.6295], ["Ga", "4b", 0, 0.5, 0.2406]]}}, "values": {"formation_energy_eV_per_atom": -0.48, "energy_above_hull_meV_per_atom": 30, "cohesive_energy_eV_per_atom": 3.07, "band_gap_eV": 0.0, "states_at_fermi_level_per_eV_per_atom": 0.3, "unenhanced_sommerfeld_coefficient_mJ_per_K2_per_mol_of_atoms": 0.72, "density_g_per_cm3": 6.26, "volume_Å3_per_atom": 24.47, "magnetic_order": "none", "dimensions_of_bonding": 3, "is_polar": true, "nearest_neighbours_Å": {"Ga–Ga": 2.68, "In–Ga": 2.75, "Ba–Ga": 3.55}, "neighbours": {"Ba": "12 Ga (4 at 3.55, 4 at 3.60 and 4 at 3.71 Å) and 4 In at 3.60 Å", "In": "5 Ga (1 at 2.75 and 4 at 2.79 Å) and 4 Ba at 3.60 Å", "Ga1": "4 Ga at 2.68 Å, 1 In at 2.75 Å and 4 Ba at 3.60 Å", "Ga2": "6 Ga (2 at 2.68 and 4 at 3.33 Å), 2 In at 2.79 Å and 4 Ba (2 at 3.55 and 2 at 3.71 Å)"}, "lowest_mixture_of_other_formulas": [{"formula": "BaGa4", "space_group": "I4/mmm", "share_of_atoms": 0.75, "formation_energy_eV_per_atom": -0.509, "structure_is_from": "the Materials Project"}, {"formula": "BaIn4", "space_group": "I4/mmm", "share_of_atoms": 0.25, "formation_energy_eV_per_atom": -0.513, "structure_is_from": "the Materials Project"}], "energy_above_that_mixture_meV_per_atom": 30}, "notes_on_the_results": {"notes": ["No moments survive from a start with parallel spins."]}, "run_times": {"relaxation_and_ground_state": ["The learned potential PET-MAD, first guess at the structure, which DFT may not use (5 atoms): 14 s on 4 vCPUs (AMD EPYC).", "r²SCAN single point, 4 runs (5 atoms): from 6 s (256 k-points, light settings) to 14 s (864 k-points) on 4 vCPUs (AMD EPYC), summing to 36 s.", "r²SCAN relaxation (5 atoms, 400 k-points, 4 steps): 15 s on 4 vCPUs (AMD EPYC).", "r²SCAN single point with band energies (5 atoms, 400 k-points, bands at 153 k-points): 22 s on 4 vCPUs (AMD EPYC).", "Together these used 5.8 vCPU-minutes."]}}